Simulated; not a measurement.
{"formula": "Nb13W3", "space_group": "Amm2", "property": "Bader charges", "method": {"name": "r²SCAN, with Bader's analysis of the density", "program": "our DFT code", "known_error": "In our tests on over 100 crystals, our DFT code's and VASP's mean charges of an element differed by 0.01 e in the median, and by about 0.3 e at most, in perchlorates, where our DFT code's match a calculation with all the electrons."}, "notes": ["Sites are numbered by element in the order of the structure's list, and are given only where an element's atoms differ by 0.05 e or more.", "A Bader charge is not an oxidation state: in a salt it's usually smaller, and in an alloy it also counts how the atoms share the space.", "Our own script averages the atoms' charges, and gives any maximum of the density on a bond between two like atoms of a non-metal or metalloid to those atoms.", "Electrons between the atoms, as in an electride, count as an atom's unless the density has a maximum there.", "The values leave out spin–orbit coupling."], "structure": {"cell": {"a": 6.532, "b": 9.276, "c": 9.266}, "sites": [["Nb", "2a", 0, 0, 0], ["Nb", "2a", 0, 0, 0.4921], ["Nb", "2b", 0.5, 0, 0.0007], ["Nb", "4c", 0.2521, 0, 0.744], ["Nb", "4d", 0, 0.2458, 0.2462], ["Nb", "4e", 0.5, 0.2463, 0.2461], ["Nb", "8f", 0.2522, 0.2478, 0.4961], ["W", "2b", 0.5, 0, 0.4911], ["W", "4c", 0.2525, 0, 0.2485]], "relaxed_in": "r²SCAN", "starting_structure": "a calculated one from the Alexandria database"}, "values": {"mean_charges_e": {"Nb": 0.18, "W": -0.77}, "charges_of_unlike_sites_e": {"Nb1": 0.16, "Nb2": 0.27, "Nb3": 0.19, "Nb4": 0.06, "Nb5": 0.19, "Nb6": 0.26, "Nb7": 0.17}, "mean_basin_volumes_Å3": {"Nb": 17.0, "W": 20.1}}, "ground_state": {"method": "r²SCAN", "program": "our DFT code", "energy_above_hull_meV_per_atom": 11, "magnetic_order": "none"}, "run_times": {"this_property": ["Our DFT code, r²SCAN single point with Bader charges (16 atoms, 320 k-points): 33 s on 16 vCPUs (AMD EPYC)."]}}